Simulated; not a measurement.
{"formula": "MgSiO3", "space_group": "C2/c", "property": "point defect", "of": {"defect": "interstitial Mg"}, "method": {"name": "HSE06 supercell at one k-point, with the atoms held where r²SCAN left them after a search in PBEsol, and corrected for its size", "program": "VASP 6.6.1, with our DFT code for the band gap and the permittivities, and pydefect 0.10.1 for the correction", "known_error": "This sort of defect wasn't checked systematically, but donors' levels deeper than 0.1 eV were 0.3 eV from measured ones on average, and anion vacancies' 0.5 eV."}, "notes": ["Charges from +2 to 0 were calculated, in a supercell of 80 atoms whose images lie 10.1 Å apart. There, at one mean-value k-point, away from Γ, VASP relaxed seven defect structures with PBEsol, and then, with r²SCAN, the best at each charge that the defect held. A relaxation stops, often at its first step in the second functional, once it is predicted to gain under 4 meV more in the first or 8 meV in the second, and that gain is counted. One that runs out of steps may have up to 50 meV left. The size correction (after Kumagai and Oba) uses a static permittivity of 6.0 to 7.0 by axis.", "Only its likeliest places were calculated, so a lower one may have been missed. Only the nearest neighbours are listed, so longer bonds may be left out.", "The remaining notes are on the crystal's structure and ground state.", "The gap in r²SCAN is typically 20 to 30% too narrow, by our tests."], "caution": "Some of these results are doubtful; see the notes after them.", "structure": {"cell": {"a": 10.064, "b": 8.719, "c": 5.309, "beta": 112.5}, "sites": [["Mg", "4e", 0, 0.0976, 0.25], ["Mg", "4e", 0, 0.7378, 0.25], ["Si", "8f", 0.2081, 0.4097, 0.2039], ["O", "8f", 0.1183, 0.0931, 0.6647], ["O", "8f", 0.1222, 0.2521, 0.1579], ["O", "8f", 0.1513, 0.4709, 0.8827]], "relaxed_in": "r²SCAN", "starting_structure": "a calculated one from the Materials Project"}, "values": {"host_band_gap_eV": 6.58, "stable_charges": null, "transition_levels": [{"charges": "+2/0", "above_valence_band_eV": null, "below_conduction_band_eV": null}]}, "ground_state": {"method": "r²SCAN", "program": "our DFT code", "energy_above_hull_meV_per_atom": 7, "magnetic_order": "none"}, "notes_on_the_results": {"notes": ["VASP then ran HSE06 on two of the defect's structures and on the perfect cell, with the atoms held. Those are the states that were stable in r²SCAN or might become so, and the hybrid hasn't tested any other charge. The valence-band top is the perfect cell's highest level, moved by r²SCAN's step from its k-point to the true top, and the gap of 6.6 eV is HSE06's by our DFT code.", "As the Fermi level rises through the gap, the defect's charge seems to go from +2 to 0. (+2/0) isn't settled: at a charge of +1, the search for a trapped electron found only one that has at most a quarter of its orbital on any one atom, and whose depth this method can't give. Such a carrier can still be a small polaron that one atom shares with its neighbours. By r²SCAN or r²SCAN+rVV10, with the self-interaction taken out, most that we examined had over two thirds of their orbital on seven atoms. Whatever that state's energy, the charges +2 and 0 cross 6.25 eV above the valence-band top and 0.33 eV below the conduction-band bottom. The charge of 0 may not be stable at all, since the state at a charge of +1 may lie lower. No negative state was found to be stable in the gap.", "Counting from the valence-band top, the study from r²SCAN's energies, in the same gap, has (+2/0) unsettled at 6.30 eV.", "At a charge of +2, it has 6 O at 2.01 to 2.30 Å, and one Mg atom has moved 1.4 Å away from it. At a charge of 0, it has 4 O at 1.90 to 2.15 Å.", "No run was made at a negative charge, since the search stops where PBEsol shows no level of the defect's own for more electrons, so such a state isn't ruled out.", "HSE06 often makes so wide a gap too narrow, by a few tenths of an eV or, in the widest, by over 2 eV, so levels may lie further from one edge or both than is given, and one just inside the true gap may be missed.", "The remaining notes are on the crystal's structure and ground state.", "The crystal lies 7 meV per atom above another structure of this formula, a measured one (COD 1548551) in space group P2_1/c."]}, "run_times": {"this_property": ["Our DFT code, r²SCAN single point (20 atoms, 45 k-points): 10 s on 4 vCPUs (AMD EPYC 7R43).", "Our DFT code, HSE06 single point with band energies (20 atoms, 30 k-points, bands at 1 k-point): 41 s on 16 vCPUs (AMD EPYC).", "Our DFT code, r²SCAN single point with band energies (20 atoms, 100 k-points, bands at 4 k-points): 12 s on 4 vCPUs (AMD EPYC).", "Our DFT code, r²SCAN DFPT Γ-point phonons, permittivity and Born charges with their ground state (20 atoms, 45 k-points, further k-points of its own for the field's response): 2.0 min on 4 vCPUs (Intel Xeon Platinum 8488C).", "pydefect, finite-size charge corrections, 10 runs: 2 to 4 s each on 4 vCPUs, summing to 29 s.", "Its runs, timed or not, include those on the perfect crystal, and the semilocal search for the defect's structures."]}}